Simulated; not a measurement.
{"formula": "Ba4Zr3O10", "space_group": "I4/mmm", "property": "point defect", "of": {"defect": "F on O's site", "site": ["O", "4e", 0, 0, 0.2089]}, "method": {"name": "HSE06 supercell at one k-point, with the atoms held where r²SCAN left them after a search in PBEsol, and corrected for its size", "program": "VASP 6.6.1, with our DFT code for the band gap and the permittivities, and pydefect 0.10.1 for the correction", "known_error": "Twenty donors' levels were 0.13 eV from measured ones on average, but the eight deeper than 0.1 eV were 0.3 off and the worst 1.2."}, "notes": ["Only the nearest neighbours are listed, so longer bonds may be left out.", "The remaining notes are on the crystal's structure and ground state.", "The gap in r²SCAN is typically 20 to 30% too narrow, by our tests."], "caution": "Some of these results are doubtful; see the notes after them.", "structure": {"cell": {"a": 4.204, "c": 30.258}, "sites": [["Ba", "4e", 0, 0, 0.2963], ["Ba", "4e", 0, 0, 0.4311], ["Zr", "2a", 0, 0, 0], ["Zr", "4e", 0, 0, 0.1399], ["O", "4c", 0, 0.5, 0], ["O", "4e", 0, 0, 0.0695], ["O", "4e", 0, 0, 0.2089], ["O", "8g", 0, 0.5, 0.139]], "relaxed_in": "r²SCAN", "starting_structure": "a calculated one from the Alexandria database"}, "values": {"host_band_gap_eV": 4.69, "stable_charges": [1, 0], "further_charges_may_be_stable": true, "transition_levels": [{"charges": "+1/0", "above_valence_band_eV": 4.69, "below_conduction_band_eV": 0.0, "kind": "shallow donor"}]}, "ground_state": {"method": "r²SCAN", "program": "our DFT code", "energy_above_hull_meV_per_atom": 0, "magnetic_order": "none"}, "notes_on_the_results": {"notes": ["Charges from +1 to −1 were calculated, in a supercell of 85 atoms whose images lie 9.4 Å apart. There, at one mean-value k-point, away from Γ, VASP relaxed nine defect structures with PBEsol, and then, with r²SCAN, the best at each charge that the defect held. A relaxation stops, often at its first step in the second functional, once it is predicted to gain under 4 meV more in the first or 8 meV in the second, and that gain is counted. One that runs out of steps may have up to 50 meV left. The size correction (after Kumagai and Oba) uses a static permittivity of 28 to 47 by axis. Of three sites it is on the one that is lowest at a charge of +1, by 0.20 and 0.34 eV in PBEsol. Its other charges were started only there, and on another site its levels may differ. Of the four sites that O has, only three were calculated.", "VASP then ran HSE06 on two of the defect's structures and on the perfect cell, with the atoms held. Those are the states that were stable in r²SCAN or might become so, and the hybrid hasn't tested any other charge. The valence-band top is the perfect cell's highest level, moved by r²SCAN's step from its k-point to the true top, and the gap of 4.7 eV is HSE06's by our DFT code.", "As the Fermi level rises through the gap, the defect's charge goes from +1 to 0. (+1/0) is shallow: no deeper state of its electron was found, and a hydrogen-like model with a calculated band mass of 0.55 free-electron masses binds it by under 0.01 eV. No negative state was found to be stable in the gap.", "Counting from the valence-band top, the study from r²SCAN's energies, in the same gap, has (+1/0) shallow, under 0.01 eV from the conduction-band bottom by a hydrogen-like model.", "At a charge of +1, it has 1 Zr at 2.33 Å and 5 Ba at 2.65 to 3.05 Å, where O had 1 Zr at 2.09 Å and 5 Ba at 2.64 to 2.98 Å.", "In HSE06 some of the charge is in a band at a charge of 0, so that state is left out.", "At a charge of −1 the extra electrons spread widely from each of the search's usual starting structures that settled in PBEsol, whose conduction band lies too low. So two distorted starting structures were relaxed again at a k-point where that band lies 0.33 eV higher. None gave a settled structure with those electrons localised in the gap. A DX centre isn't ruled out.", "These further numbers aren't settled. A state at a charge of 0 isn't counted, since some of the charge is in a band. If it is counted, then by HSE06's own states, at +1 and 0, (+1/0) lies 0.29 eV inside the conduction band. The energy of so spread an electron depends on the cell. At its one k-point, the perfect crystal's lowest empty level lies 0.43 eV above the conduction-band bottom, and the electron gains up to 0.10 eV by exchange with itself.", "A shallow level's depth isn't the hybrid's own, since the model takes its mass and permittivity from the study in r²SCAN. HSE06 often makes so wide a gap too narrow, by a few tenths of an eV or, in the widest, by over 2 eV, so levels may lie further from one edge or both than is given, and one just inside the true gap may be missed."]}, "run_times": {"this_property": ["Our DFT code, r²SCAN single point (17 atoms, 49 k-points): 16 s on 4 vCPUs (Intel Xeon Platinum 8124M).", "Our DFT code, HSE06 single point with band energies (17 atoms, 25 k-points, bands at 3 k-points): 31 s on 16 vCPUs (AMD EPYC).", "Our DFT code, r²SCAN single point with band energies (17 atoms, 81 k-points, bands at 4 k-points): 5 s on 16 vCPUs (AMD EPYC).", "Our DFT code, r²SCAN DFPT Γ-point phonons, permittivity and Born charges with their ground state (17 atoms, 49 k-points, further k-points of its own for the field's response): 30 s on 16 vCPUs (AMD EPYC).", "pydefect, finite-size charge corrections, 10 runs: 2 to 3 s each on 4 vCPUs (AMD EPYC), summing to 28 s.", "Its runs, timed or not, include those on the perfect crystal, and the semilocal search for the defect's structures."]}}